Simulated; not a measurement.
{"formula": "CsZnP3O9", "space_group": "R3", "property": "band gap", "method": {"name": "HSE06, without phonons or spin–orbit coupling, but for the values that name the coupling", "program": "dft"}, "notes": ["Coordinates of k are in the reciprocal axes of the conventional cell."], "structure": {"cell": {"a": 10.334, "c": 7.422}, "sites": [["Cs", "3a", 0, 0, 0], ["Zn", "3a", 0, 0, 0.4988], ["P", "9b", 0.0948, 0.3364, 0.3418], ["O", "9b", 0.0019, 0.3156, 0.8561], ["O", "9b", 0.0883, 0.1897, 0.3381], ["O", "9b", 0.1906, 0.0986, 0.6587]], "relaxed_in": "r²SCAN", "starting_structure": "a guess, made by putting other elements into another crystal's structure, and relaxing or resizing it with learned potentials"}, "values": {"band_gap_eV": 7.01, "gap_type": "indirect, but nearly direct", "valence_top_at": "zone-boundary point k = (0.5, 0.5, 0)", "conduction_bottom_at": "Γ", "least_direct_gap_eV": 7.03, "least_direct_gap_at": "Γ", "band_gap_with_spin_orbit_eV": 7.0}, "ground_state": {"method": "r²SCAN", "program": "dft", "energy_above_hull_meV_per_atom": 0, "band_gap_eV": 5.74, "magnetic_order": "none"}, "notes_on_the_results": {"notes": ["The gap with spin–orbit coupling is HSE06's, less the 0.01 eV that the coupling takes from the gap in r²SCAN on this structure."], "on_the_method": {"known_error": "In our tests on 19 crystals other than halides to which it gave over 6 eV, HSE06 missed the measured gap, mostly an edge of absorption, by 0.65 eV on average, and was usually too narrow."}}, "run_times": {"this_property": ["HSE06 single point with band energies (14 atoms, 3×3×3 k-mesh, bands at 3 k-points): 21 s on 16 vCPUs (Intel Xeon).", "r²SCAN+SOC single point with band energies (14 atoms, 54 k-points, with a search for the band edges over many further k-points): 31 s on 16 vCPUs (Intel Xeon).", "Together these used 14 vCPU-minutes.", "Of these, the runs added for a study of the band edges with spin–orbit coupling (methods run: r²SCAN+SOC) used 8.3 vCPU-minutes.", "A calculation may also rest on runs that weren't added for it."]}}